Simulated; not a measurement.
{"formula": "RbTmP4O12", "space_group": "P2_1/c", "property": "point defect", "of": {"defect": "interstitial Rb"}, "method": {"name": "DD-RSH-CAM supercell at one k-point, with the atoms held where r²SCAN left them after a search in PBEsol, and corrected for its size", "program": "VASP 6.6.1, with our DFT code for the band gap and the permittivities, and pydefect 0.10.1 for the correction"}, "notes": ["Charges from +1 to −1 were calculated, in a supercell of 72 atoms whose images lie 8.8 Å apart. There, at one mean-value k-point, away from Γ, VASP relaxed seven defect structures with PBEsol, and then, with r²SCAN, the best at each charge that the defect held. A relaxation stops, often at its first step in the second functional, once it is predicted to gain under 4 meV more in the first or 8 meV in the second, and that gain is counted. One that runs out of steps may have up to 50 meV left. The size correction (after Kumagai and Oba) uses a static permittivity of 6.1 to 7.3 by axis.", "Only its likeliest places were calculated, so a lower one may have been missed. Only the nearest neighbours are listed, so longer bonds may be left out.", "In our tests on nine oxides of Zn, Cd or main-group metals, DD-RSH-CAM's gap was always wider than the measured one, by 0.7 eV on average. So this gap may be too wide, and levels may lie nearer one edge or both than is given.", "The remaining notes are on the crystal's structure and ground state.", "Tm is calculated as trivalent, with its 4f electrons held in the core, so their moment and levels are left out. Its PAW file is pslibrary's, regenerated with an added f projector that was set by agreement with VASP.", "Tm's empty 4f level may really lie below the conduction band, and narrow the gap.", "The gap in r²SCAN is usually too narrow, unless a real 4f level lies inside it."], "caution": "Some of these results are doubtful; see the notes after them.", "values": {"host_band_gap_eV": 10.3, "stable_charges": [1], "further_charges_may_be_stable": true, "transition_levels": []}, "structure": {"cell": {"a": 10.199, "b": 8.793, "c": 12.685, "beta": 124.13}, "sites": [["Rb", "4e", 0.2331, 0.0629, 0.0428], ["Tm", "4e", 0.3158, 0.7278, 0.8176], ["P", "4e", 0.0248, 0.0241, 0.2802], ["P", "4e", 0.1985, 0.6128, 0.0247], ["P", "4e", 0.3272, 0.1708, 0.3685], ["P", "4e", 0.3906, 0.0919, 0.7424], ["O", "4e", 0.0364, 0.5508, 0.9011], ["O", "4e", 0.0737, 0.5868, 0.7191], ["O", "4e", 0.1349, 0.5933, 0.3016], ["O", "4e", 0.1555, 0.1571, 0.3455], ["O", "4e", 0.1634, 0.7146, 0.0997], ["O", "4e", 0.269, 0.0469, 0.5967], ["O", "4e", 0.2807, 0.2102, 0.756], ["O", "4e", 0.2973, 0.6727, 0.9818], ["O", "4e", 0.3719, 0.0256, 0.3367], ["O", "4e", 0.4249, 0.5427, 0.325], ["O", "4e", 0.4317, 0.2437, 0.4949], ["O", "4e", 0.4745, 0.6773, 0.7429]], "relaxed_in": "r²SCAN", "starting_structure": "a calculated one from the Materials Project"}, "ground_state": {"method": "r²SCAN", "program": "our DFT code", "energy_above_hull_meV_per_atom": 0, "magnetic_order_without_4f_moments": "none"}, "notes_on_the_results": {"notes": ["VASP then ran DD-RSH-CAM on three of the defect's structures and on the perfect cell, with the atoms held. Those are the states that were stable in r²SCAN or might become so, and the hybrid hasn't tested any other charge. The valence-band top is the perfect cell's highest level, moved by r²SCAN's step from its k-point to the true top, and the gap of 10.3 eV is DD-RSH-CAM's by our DFT code. The 4f electrons of Tm are held in the core, so any band edge, level or trapping that they would bring is left out. DD-RSH-CAM's share of exact exchange falls from 100% at short range to 38% at long range, which is the inverse of the crystal's electronic permittivity, and is half way between at 0.3 Å.", "The study in r²SCAN has these doubts. A charge more negative than 0 would be unusual for this defect, and isn't counted. Whether a charge more negative than +1 is stable isn't known, since that turns on an energy that this method can't give. The hybrid ran only on its structures, so a level beside a charge of −1 isn't settled here either.", "As the Fermi level rises through the gap, the defect's charge seems to go from +1 to −1. (+1/−1) isn't settled, and came out 7.79 eV above the valence-band top and 2.51 eV below the conduction-band bottom. It takes more than one electron at once (negative U), and there the charge 0 lies 1.09 eV higher.", "Counting from the valence-band top, the study from r²SCAN's energies, in HSE06's gap of 7.6 eV, has (+1/−1) at 5.75 eV. That puts (+1/−1) 1.83 eV below HSE06's conduction-band bottom. Not all of that study's levels are settled.", "At a charge of +1, it has 6 O at 2.62 to 3.11 Å and 1 Rb at 3.11 Å, and one Rb atom has moved 1.4 Å away from it. At a charge of −1, it has 3 O at 2.48 to 2.72 Å, and one O atom has moved 1.4 Å off its site.", "At a charge of −1, DD-RSH-CAM leaves a force of 1.8 eV/Å, net of any in the perfect cell, on an atom, so that state might gain up to some tenths of an eV by relaxing.", "At a charge of −1 the defect has more electrons than its kind usually holds. The extra electrons may be trapped on the host's atoms beside it, and no run shows whether they would be lower if trapped far away."], "on_the_method": {"known_error": "This sort of defect wasn't checked systematically, but donors' levels deeper than 0.1 eV were 0.4 eV from measured ones on average, and anion vacancies' 0.2 eV."}}, "run_times": {"this_property": ["Our DFT code, r²SCAN DFPT permittivity and Born charges with their ground state (72 atoms, 18 k-points): 15 min on 16 vCPUs (Intel Xeon).", "Our DFT code, RPA@r²SCAN dielectric matrix at one q-point with its ground state (72 atoms, 1 k-point, 3,928 empty bands, 100 eV screening cutoff): 6.3 min on 16 vCPUs (Intel Xeon).", "Our DFT code, DD-RSH-CAM single point (72 atoms, 8 k-points): 5.5 min on 32 vCPUs (Intel Xeon).", "Our DFT code, DD-RSH-CAM's screened stand-in single point with band energies (72 atoms, 8 k-points, bands at 1 k-point): 6.5 min on 32 vCPUs (Intel Xeon).", "Our DFT code, r²SCAN single point (72 atoms, 18 k-points): 15 s on 16 vCPUs (AMD EPYC).", "Our DFT code, HSE06 single point with band energies (72 atoms, 8 k-points, bands at 1 k-point): 6.5 min on 32 vCPUs (Intel Xeon).", "Our DFT code, r²SCAN single point with band energies (72 atoms, 24 k-points, bands at 4 k-points): 28 s on 16 vCPUs (Intel Xeon).", "Our DFT code, r²SCAN DFPT Γ-point phonons, permittivity and Born charges with their ground state (72 atoms, 18 k-points): 2.2 h on 16 vCPUs (AMD EPYC).", "pydefect, finite-size charge corrections, 10 runs: 2 to 4 s each on 4 vCPUs, summing to 33 s.", "Its runs, timed or not, include those on the perfect crystal, and the semilocal search for the defect's structures."]}}